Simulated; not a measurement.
{"series": "A film of tetragonal (P4mm) BaTiO₃ (001), 25 cation planes thick, ending in BaO, at the polar bulk's lattice, between two like electrodes", "what_changes": "both electrodes", "about": "These values are gathered from the members' own records, and the series may have further members that aren't given here. A pair of members is compared in the methods that have both. The methods disagree on it if two put it in opposite orders, each by more than any stated margin, and it's otherwise too close to tell if one is within that margin. Signs are counted likewise. A percentage is null where the mean size is within the margin. Agreement between methods doesn't show that they're right.", "quantities": [{"quantity": "the electron barrier at the top electrode, with the polarisation pointing towards it, with HSE06's band edges, in eV", "methods_and_checks": ["Each is a shorted, periodic stack at 0 K, relaxed in r²SCAN+rVV10 in VASP from one domain, with interfaces that the learned potential PET-MAD proposed. The other methods are single points on that structure. The electrodes are strained onto the film, by amounts and in cells that can differ between members. An alloy is one ordered arrangement. A stack with an electrode of pure Fe, Co or Ni has collinear spin, and any other has no spin, even if it's magnetic. A barrier is the distance from the Fermi level to the film's band edge, extrapolated to its outermost cations along the straight line of the electrostatic potential at its middle's atoms, whose slope is the field. In a polar (001) fluorite that line is fitted with a tail from each face, which falls to 31% a plane, so its field is the one that the middle would have without the faces' distortions. The values with HSE06's edges are r²SCAN+rVV10's, moved by HSE06's shift of the edge in the film's bulk, so for one bulk their changes are r²SCAN+rVV10's own. These ideal interfaces miss our marks against measured ones, which are rough, oxidised and full of defects. Our 52 barriers with HSE06's edges are a mean of 0.6 eV (28%) off, counting three that we couldn't calculate as wholly wrong, and their changes between electrodes 0.47 eV (94%), with 71% of signs right. In GaN the Fermi level always came out too near the valence band, by up to 1.2 eV. In our own tests, HSE06 in the whole stack differed from its edges alone by a mean of 0.15 eV, and by up to 0.7 (25%). An electrode twice as thick moved two stacks' barriers by up to 0.07 eV (3%), and Quantum ESPRESSO matched VASP's PBEsol barriers to a mean of 0.01 eV (under 1%). Faces of nearly the same energy can have very different barriers, and the search can miss a lower one. Between HfO₂, Hf₀.₅Zr₀.₅O₂ and ZrO₂ on one electrode, beyond the usual shift between those films, 30% of the barriers differed by over 0.25 eV (14% of their mean), and the worst by 2.5 eV, which can reverse the change on switching. So such a difference may come from the face that was found, and not from the film or electrode."], "members": [{"member": "Pt(001)", "note": "Its cell has 16 Å², with an electrode strained by up to 1%.", "HSE06's edges on r²SCAN+rVV10's line-up": 1.46}, {"member": "RuO₂-ended SrRuO₃(001)", "note": "Its cell has 16 Å², with an electrode strained by up to 1%. It has doubts on spin and carriers that may spill into the film in r²SCAN+rVV10.", "HSE06's edges on r²SCAN+rVV10's line-up": 0.62}]}, {"quantity": "the electron barrier at the top electrode, with the polarisation pointing towards it, in eV", "methods_and_checks": ["Each is a shorted, periodic stack at 0 K, relaxed in r²SCAN+rVV10 in VASP from one domain, with interfaces that the learned potential PET-MAD proposed. The other methods are single points on that structure. The electrodes are strained onto the film, by amounts and in cells that can differ between members. An alloy is one ordered arrangement. A stack with an electrode of pure Fe, Co or Ni has collinear spin, and any other has no spin, even if it's magnetic. A barrier is the distance from the Fermi level to the film's band edge, extrapolated to its outermost cations along the straight line of the electrostatic potential at its middle's atoms, whose slope is the field. In a polar (001) fluorite that line is fitted with a tail from each face, which falls to 31% a plane, so its field is the one that the middle would have without the faces' distortions. These ideal interfaces miss our marks against measured ones, which are rough, oxidised and full of defects. Our 52 barriers with HSE06's edges are a mean of 0.6 eV (28%) off, counting three that we couldn't calculate as wholly wrong, and their changes between electrodes 0.47 eV (94%), with 71% of signs right. In GaN the Fermi level always came out too near the valence band, by up to 1.2 eV. In our own tests, HSE06 in the whole stack differed from its edges alone by a mean of 0.15 eV, and by up to 0.7 (25%). An electrode twice as thick moved two stacks' barriers by up to 0.07 eV (3%), and Quantum ESPRESSO matched VASP's PBEsol barriers to a mean of 0.01 eV (under 1%). Faces of nearly the same energy can have very different barriers, and the search can miss a lower one. Between HfO₂, Hf₀.₅Zr₀.₅O₂ and ZrO₂ on one electrode, beyond the usual shift between those films, 30% of the barriers differed by over 0.25 eV (14% of their mean), and the worst by 2.5 eV, which can reverse the change on switching. So such a difference may come from the face that was found, and not from the film or electrode."], "members": [{"member": "Pt(001)", "note": "Its cell has 16 Å², with an electrode strained by up to 1%.", "r²SCAN+rVV10": 1.07, "PBEsol": 0.9, "LDA": 0.81, "RPBE": 0.93, "TASK": 1.31}, {"member": "RuO₂-ended SrRuO₃(001)", "note": "Its cell has 16 Å², with an electrode strained by up to 1%. It has doubts on spin and carriers that may spill into the film in r²SCAN+rVV10.", "r²SCAN+rVV10": 0.23, "PBEsol": 0.02, "LDA": -0.02, "RPBE": 0.07, "TASK": 0.34}], "agreement": {"margin": 0.05, "all methods": {"on_each_member's_sign": {"agree": 1, "disagree": 0, "too_close_to_tell": 1}, "on_each_pair's_order": {"agree": 1, "disagree": 0}}, "PBEsol against r²SCAN+rVV10": {"on_each_member's_sign": {"agree": 1, "disagree": 0, "too_close_to_tell": 1}, "on_each_pair's_order": {"agree": 1, "disagree": 0}, "mean_difference": -0.19, "mean_absolute_difference_as_percent_of_the_mean_size": 29.2, "mean_absolute_difference_in_changes_between_members_as_percent_of_their_mean_size": 4.8}, "LDA against r²SCAN+rVV10": {"on_each_member's_sign": {"agree": 1, "disagree": 0, "too_close_to_tell": 1}, "on_each_pair's_order": {"agree": 1, "disagree": 0}, "mean_difference": -0.255, "mean_absolute_difference_as_percent_of_the_mean_size": 39.2, "mean_absolute_difference_in_changes_between_members_as_percent_of_their_mean_size": 1.2}, "RPBE against r²SCAN+rVV10": {"on_each_member's_sign": {"agree": 2, "disagree": 0}, "on_each_pair's_order": {"agree": 1, "disagree": 0}, "mean_difference": -0.15, "mean_absolute_difference_as_percent_of_the_mean_size": 23.1, "mean_absolute_difference_in_changes_between_members_as_percent_of_their_mean_size": 2.4}, "TASK against r²SCAN+rVV10": {"on_each_member's_sign": {"agree": 2, "disagree": 0}, "on_each_pair's_order": {"agree": 1, "disagree": 0}, "mean_difference": 0.175, "mean_absolute_difference_as_percent_of_the_mean_size": 26.9, "mean_absolute_difference_in_changes_between_members_as_percent_of_their_mean_size": 15.5}}}, {"quantity": "the electron barrier at the top electrode, with the polarisation pointing away from it, with HSE06's band edges, in eV", "methods_and_checks": ["Each is a shorted, periodic stack at 0 K, relaxed in r²SCAN+rVV10 in VASP from one domain, with interfaces that the learned potential PET-MAD proposed. The other methods are single points on that structure. The electrodes are strained onto the film, by amounts and in cells that can differ between members. An alloy is one ordered arrangement. A stack with an electrode of pure Fe, Co or Ni has collinear spin, and any other has no spin, even if it's magnetic. A barrier is the distance from the Fermi level to the film's band edge, extrapolated to its outermost cations along the straight line of the electrostatic potential at its middle's atoms, whose slope is the field. In a polar (001) fluorite that line is fitted with a tail from each face, which falls to 31% a plane, so its field is the one that the middle would have without the faces' distortions. The values with HSE06's edges are r²SCAN+rVV10's, moved by HSE06's shift of the edge in the film's bulk, so for one bulk their changes are r²SCAN+rVV10's own. These ideal interfaces miss our marks against measured ones, which are rough, oxidised and full of defects. Our 52 barriers with HSE06's edges are a mean of 0.6 eV (28%) off, counting three that we couldn't calculate as wholly wrong, and their changes between electrodes 0.47 eV (94%), with 71% of signs right. In GaN the Fermi level always came out too near the valence band, by up to 1.2 eV. In our own tests, HSE06 in the whole stack differed from its edges alone by a mean of 0.15 eV, and by up to 0.7 (25%). An electrode twice as thick moved two stacks' barriers by up to 0.07 eV (3%), and Quantum ESPRESSO matched VASP's PBEsol barriers to a mean of 0.01 eV (under 1%). Faces of nearly the same energy can have very different barriers, and the search can miss a lower one. Between HfO₂, Hf₀.₅Zr₀.₅O₂ and ZrO₂ on one electrode, beyond the usual shift between those films, 30% of the barriers differed by over 0.25 eV (14% of their mean), and the worst by 2.5 eV, which can reverse the change on switching. So such a difference may come from the face that was found, and not from the film or electrode."], "members": [{"member": "Pt(001)", "note": "Its cell has 16 Å², with an electrode strained by up to 1%.", "HSE06's edges on r²SCAN+rVV10's line-up": 0.99}, {"member": "RuO₂-ended SrRuO₃(001)", "note": "Its cell has 16 Å², with an electrode strained by up to 1%. It has doubts on spin and carriers that may spill into the film in r²SCAN+rVV10.", "HSE06's edges on r²SCAN+rVV10's line-up": 1.53}]}, {"quantity": "the electron barrier at the top electrode, with the polarisation pointing away from it, in eV", "methods_and_checks": ["Each is a shorted, periodic stack at 0 K, relaxed in r²SCAN+rVV10 in VASP from one domain, with interfaces that the learned potential PET-MAD proposed. The other methods are single points on that structure. The electrodes are strained onto the film, by amounts and in cells that can differ between members. An alloy is one ordered arrangement. A stack with an electrode of pure Fe, Co or Ni has collinear spin, and any other has no spin, even if it's magnetic. A barrier is the distance from the Fermi level to the film's band edge, extrapolated to its outermost cations along the straight line of the electrostatic potential at its middle's atoms, whose slope is the field. In a polar (001) fluorite that line is fitted with a tail from each face, which falls to 31% a plane, so its field is the one that the middle would have without the faces' distortions. These ideal interfaces miss our marks against measured ones, which are rough, oxidised and full of defects. Our 52 barriers with HSE06's edges are a mean of 0.6 eV (28%) off, counting three that we couldn't calculate as wholly wrong, and their changes between electrodes 0.47 eV (94%), with 71% of signs right. In GaN the Fermi level always came out too near the valence band, by up to 1.2 eV. In our own tests, HSE06 in the whole stack differed from its edges alone by a mean of 0.15 eV, and by up to 0.7 (25%). An electrode twice as thick moved two stacks' barriers by up to 0.07 eV (3%), and Quantum ESPRESSO matched VASP's PBEsol barriers to a mean of 0.01 eV (under 1%). Faces of nearly the same energy can have very different barriers, and the search can miss a lower one. Between HfO₂, Hf₀.₅Zr₀.₅O₂ and ZrO₂ on one electrode, beyond the usual shift between those films, 30% of the barriers differed by over 0.25 eV (14% of their mean), and the worst by 2.5 eV, which can reverse the change on switching. So such a difference may come from the face that was found, and not from the film or electrode."], "members": [{"member": "Pt(001)", "note": "Its cell has 16 Å², with an electrode strained by up to 1%.", "r²SCAN+rVV10": 0.6, "PBEsol": 0.46, "LDA": 0.42, "RPBE": 0.5, "TASK": 0.75}, {"member": "RuO₂-ended SrRuO₃(001)", "note": "Its cell has 16 Å², with an electrode strained by up to 1%. It has doubts on spin and carriers that may spill into the film in r²SCAN+rVV10.", "r²SCAN+rVV10": 1.14, "PBEsol": 0.84, "LDA": 0.79, "RPBE": 0.91, "TASK": 1.36}], "agreement": {"margin": 0.05, "all methods": {"on_each_member's_sign": {"agree": 2, "disagree": 0}, "on_each_pair's_order": {"agree": 1, "disagree": 0}}, "PBEsol against r²SCAN+rVV10": {"on_each_member's_sign": {"agree": 2, "disagree": 0}, "on_each_pair's_order": {"agree": 1, "disagree": 0}, "mean_difference": -0.22, "mean_absolute_difference_as_percent_of_the_mean_size": 25.3, "mean_absolute_difference_in_changes_between_members_as_percent_of_their_mean_size": 29.6}, "LDA against r²SCAN+rVV10": {"on_each_member's_sign": {"agree": 2, "disagree": 0}, "on_each_pair's_order": {"agree": 1, "disagree": 0}, "mean_difference": -0.265, "mean_absolute_difference_as_percent_of_the_mean_size": 30.5, "mean_absolute_difference_in_changes_between_members_as_percent_of_their_mean_size": 31.5}, "RPBE against r²SCAN+rVV10": {"on_each_member's_sign": {"agree": 2, "disagree": 0}, "on_each_pair's_order": {"agree": 1, "disagree": 0}, "mean_difference": -0.165, "mean_absolute_difference_as_percent_of_the_mean_size": 19.0, "mean_absolute_difference_in_changes_between_members_as_percent_of_their_mean_size": 24.1}, "TASK against r²SCAN+rVV10": {"on_each_member's_sign": {"agree": 2, "disagree": 0}, "on_each_pair's_order": {"agree": 1, "disagree": 0}, "mean_difference": 0.185, "mean_absolute_difference_as_percent_of_the_mean_size": 21.3, "mean_absolute_difference_in_changes_between_members_as_percent_of_their_mean_size": 13.0}}}, {"quantity": "the upward polarisation in the film's middle, as a share of the bulk's at the same strain, after relaxing from the upward state", "methods_and_checks": ["Each is a shorted, periodic stack at 0 K, relaxed in r²SCAN+rVV10 in VASP from one domain, with interfaces that the learned potential PET-MAD proposed. The other methods are single points on that structure. The electrodes are strained onto the film, by amounts and in cells that can differ between members. An alloy is one ordered arrangement. A stack with an electrode of pure Fe, Co or Ni has collinear spin, and any other has no spin, even if it's magnetic. The barriers' changes on switching also miss our mark. Eight are a mean of 0.7 eV (130%) from measured ones, which is worse than guessing no change. SrRuO₃'s screening length on BaTiO₃ is 2.1 and 3.4 times two measured ones. An electrode twice as thick moved two stacks' changes by 0.05 eV (14 and 10%). Faces of nearly the same energy can have very different barriers, and the search can miss a lower one. Between HfO₂, Hf₀.₅Zr₀.₅O₂ and ZrO₂ on one electrode, beyond the usual shift between those films, 30% of the barriers differed by over 0.25 eV (14% of their mean), and the worst by 2.5 eV, which can reverse the change on switching. So such a difference may come from the face that was found, and not from the film or electrode."], "members": [{"member": "Pt(001)", "note": "Its cell has 16 Å², with an electrode strained by up to 1%.", "r²SCAN+rVV10": 1.09}, {"member": "RuO₂-ended SrRuO₃(001)", "note": "Its cell has 16 Å², with an electrode strained by up to 1%. It has doubts on spin and carriers that may spill into the film in r²SCAN+rVV10.", "r²SCAN+rVV10": 0.77}]}, {"quantity": "the top electrode's electron barrier with the polarisation pointing away from it, less that with it pointing towards it, in eV", "methods_and_checks": ["Each is a shorted, periodic stack at 0 K, relaxed in r²SCAN+rVV10 in VASP from one domain, with interfaces that the learned potential PET-MAD proposed. The other methods are single points on that structure. The electrodes are strained onto the film, by amounts and in cells that can differ between members. An alloy is one ordered arrangement. A stack with an electrode of pure Fe, Co or Ni has collinear spin, and any other has no spin, even if it's magnetic. A barrier is the distance from the Fermi level to the film's band edge, extrapolated to its outermost cations along the straight line of the electrostatic potential at its middle's atoms, whose slope is the field. In a polar (001) fluorite that line is fitted with a tail from each face, which falls to 31% a plane, so its field is the one that the middle would have without the faces' distortions. A cubic electrode on a perovskite starts from one registry in both polarities, and otherwise each polarity has its own lowest interfaces. A change in their bonding can outweigh the imperfect screening, and reverse the sign. The barriers' changes on switching also miss our mark. Eight are a mean of 0.7 eV (130%) from measured ones, which is worse than guessing no change. SrRuO₃'s screening length on BaTiO₃ is 2.1 and 3.4 times two measured ones. An electrode twice as thick moved two stacks' changes by 0.05 eV (14 and 10%). Faces of nearly the same energy can have very different barriers, and the search can miss a lower one. Between HfO₂, Hf₀.₅Zr₀.₅O₂ and ZrO₂ on one electrode, beyond the usual shift between those films, 30% of the barriers differed by over 0.25 eV (14% of their mean), and the worst by 2.5 eV, which can reverse the change on switching. So such a difference may come from the face that was found, and not from the film or electrode."], "members": [{"member": "Pt(001)", "note": "Its cell has 16 Å², with an electrode strained by up to 1%.", "r²SCAN+rVV10": -0.48, "PBEsol": -0.44, "LDA": -0.39, "RPBE": -0.43, "TASK": -0.55}, {"member": "RuO₂-ended SrRuO₃(001)", "note": "Its cell has 16 Å², with an electrode strained by up to 1%. It has doubts on spin and carriers that may spill into the film in r²SCAN+rVV10.", "r²SCAN+rVV10": 0.91, "PBEsol": 0.81, "LDA": 0.81, "RPBE": 0.84, "TASK": 1.02}], "agreement": {"margin": 0.05, "all methods": {"on_each_member's_sign": {"agree": 2, "disagree": 0}, "on_each_pair's_order": {"agree": 1, "disagree": 0}}, "PBEsol against r²SCAN+rVV10": {"on_each_member's_sign": {"agree": 2, "disagree": 0}, "on_each_pair's_order": {"agree": 1, "disagree": 0}, "mean_difference": -0.03, "mean_absolute_difference_as_percent_of_the_mean_size": 10.1, "mean_absolute_difference_in_changes_between_members_as_percent_of_their_mean_size": 10.1}, "LDA against r²SCAN+rVV10": {"on_each_member's_sign": {"agree": 2, "disagree": 0}, "on_each_pair's_order": {"agree": 1, "disagree": 0}, "mean_difference": -0.005, "mean_absolute_difference_as_percent_of_the_mean_size": 13.7, "mean_absolute_difference_in_changes_between_members_as_percent_of_their_mean_size": 13.7}, "RPBE against r²SCAN+rVV10": {"on_each_member's_sign": {"agree": 2, "disagree": 0}, "on_each_pair's_order": {"agree": 1, "disagree": 0}, "mean_difference": -0.01, "mean_absolute_difference_as_percent_of_the_mean_size": 8.6, "mean_absolute_difference_in_changes_between_members_as_percent_of_their_mean_size": 8.6}, "TASK against r²SCAN+rVV10": {"on_each_member's_sign": {"agree": 2, "disagree": 0}, "on_each_pair's_order": {"agree": 1, "disagree": 0}, "mean_difference": 0.02, "mean_absolute_difference_as_percent_of_the_mean_size": 12.9, "mean_absolute_difference_in_changes_between_members_as_percent_of_their_mean_size": 12.9}}}, {"quantity": "the top electrode's effective screening length, in Å", "methods_and_checks": ["Each is a shorted, periodic stack at 0 K, relaxed in r²SCAN+rVV10 in VASP from one domain, with interfaces that the learned potential PET-MAD proposed. The other methods are single points on that structure. The electrodes are strained onto the film, by amounts and in cells that can differ between members. An alloy is one ordered arrangement. A stack with an electrode of pure Fe, Co or Ni has collinear spin, and any other has no spin, even if it's magnetic. A barrier is the distance from the Fermi level to the film's band edge, extrapolated to its outermost cations along the straight line of the electrostatic potential at its middle's atoms, whose slope is the field. In a polar (001) fluorite that line is fitted with a tail from each face, which falls to 31% a plane, so its field is the one that the middle would have without the faces' distortions. The effective screening length is ε₀ times the barrier's change on switching, over the displacement field's. A cubic electrode on a perovskite starts from one registry in both polarities, and otherwise each polarity has its own lowest interfaces. A change in their bonding can outweigh the imperfect screening, and reverse the sign. The barriers' changes on switching also miss our mark. Eight are a mean of 0.7 eV (130%) from measured ones, which is worse than guessing no change. SrRuO₃'s screening length on BaTiO₃ is 2.1 and 3.4 times two measured ones. An electrode twice as thick moved two stacks' changes by 0.05 eV (14 and 10%). Faces of nearly the same energy can have very different barriers, and the search can miss a lower one. Between HfO₂, Hf₀.₅Zr₀.₅O₂ and ZrO₂ on one electrode, beyond the usual shift between those films, 30% of the barriers differed by over 0.25 eV (14% of their mean), and the worst by 2.5 eV, which can reverse the change on switching. So such a difference may come from the face that was found, and not from the film or electrode."], "members": [{"member": "Pt(001)", "note": "Its cell has 16 Å², with an electrode strained by up to 1%.", "r²SCAN+rVV10": -0.056}, {"member": "RuO₂-ended SrRuO₃(001)", "note": "Its cell has 16 Å², with an electrode strained by up to 1%. It has doubts on spin and carriers that may spill into the film in r²SCAN+rVV10.", "r²SCAN+rVV10": 0.157}]}, {"quantity": "the field along the polarisation, in MV/cm", "methods_and_checks": ["Each is a shorted, periodic stack at 0 K, relaxed in r²SCAN+rVV10 in VASP from one domain, with interfaces that the learned potential PET-MAD proposed. The other methods are single points on that structure. The electrodes are strained onto the film, by amounts and in cells that can differ between members. An alloy is one ordered arrangement. A stack with an electrode of pure Fe, Co or Ni has collinear spin, and any other has no spin, even if it's magnetic. A barrier is the distance from the Fermi level to the film's band edge, extrapolated to its outermost cations along the straight line of the electrostatic potential at its middle's atoms, whose slope is the field. In a polar (001) fluorite that line is fitted with a tail from each face, which falls to 31% a plane, so its field is the one that the middle would have without the faces' distortions. A cubic electrode on a perovskite starts from one registry in both polarities, and otherwise each polarity has its own lowest interfaces. A change in their bonding can outweigh the imperfect screening, and reverse the sign. The barriers' changes on switching also miss our mark. Eight are a mean of 0.7 eV (130%) from measured ones, which is worse than guessing no change. SrRuO₃'s screening length on BaTiO₃ is 2.1 and 3.4 times two measured ones. An electrode twice as thick moved two stacks' changes by 0.05 eV (14 and 10%). Faces of nearly the same energy can have very different barriers, and the search can miss a lower one. Between HfO₂, Hf₀.₅Zr₀.₅O₂ and ZrO₂ on one electrode, beyond the usual shift between those films, 30% of the barriers differed by over 0.25 eV (14% of their mean), and the worst by 2.5 eV, which can reverse the change on switching. So such a difference may come from the face that was found, and not from the film or electrode."], "members": [{"member": "Pt(001)", "note": "Its cell has 16 Å², with an electrode strained by up to 1%.", "r²SCAN+rVV10": 0.97, "PBEsol": 0.9, "LDA": 0.79, "RPBE": 0.89, "TASK": 1.13}, {"member": "RuO₂-ended SrRuO₃(001)", "note": "Its cell has 16 Å², with an electrode strained by up to 1%. It has doubts on spin and carriers that may spill into the film in r²SCAN+rVV10.", "r²SCAN+rVV10": -1.88, "PBEsol": -1.68, "LDA": -1.68, "RPBE": -1.74, "TASK": -2.1}], "agreement": {"margin": 0.3, "all methods": {"on_each_member's_sign": {"agree": 2, "disagree": 0}, "on_each_pair's_order": {"agree": 1, "disagree": 0}}, "PBEsol against r²SCAN+rVV10": {"on_each_member's_sign": {"agree": 2, "disagree": 0}, "on_each_pair's_order": {"agree": 1, "disagree": 0}, "mean_difference": 0.065, "mean_absolute_difference_as_percent_of_the_mean_size": 9.5, "mean_absolute_difference_in_changes_between_members_as_percent_of_their_mean_size": 9.5}, "LDA against r²SCAN+rVV10": {"on_each_member's_sign": {"agree": 2, "disagree": 0}, "on_each_pair's_order": {"agree": 1, "disagree": 0}, "mean_difference": 0.01, "mean_absolute_difference_as_percent_of_the_mean_size": 13.3, "mean_absolute_difference_in_changes_between_members_as_percent_of_their_mean_size": 13.3}, "RPBE against r²SCAN+rVV10": {"on_each_member's_sign": {"agree": 2, "disagree": 0}, "on_each_pair's_order": {"agree": 1, "disagree": 0}, "mean_difference": 0.03, "mean_absolute_difference_as_percent_of_the_mean_size": 7.7, "mean_absolute_difference_in_changes_between_members_as_percent_of_their_mean_size": 7.7}, "TASK against r²SCAN+rVV10": {"on_each_member's_sign": {"agree": 2, "disagree": 0}, "on_each_pair's_order": {"agree": 1, "disagree": 0}, "mean_difference": -0.03, "mean_absolute_difference_as_percent_of_the_mean_size": 13.3, "mean_absolute_difference_in_changes_between_members_as_percent_of_their_mean_size": 13.3}}}]}